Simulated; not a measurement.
{"formula": "ScTi4Te8", "space_group": "R-3m", "property": "band gap", "method": {"name": "HSE06, without phonons or spin–orbit coupling", "program": "dft", "known_error": "In our tests HSE06 left no gap in two magnets that are measured to have one of about 1 eV or more."}, "notes": ["The calculation keeps the crystal's symmetry, so it could miss a gap that needs orbitals or charges to order, or atoms to pair.", "The remaining notes are on the crystal's structure and ground state.", "r²SCAN+rVV10 can give a metal moments that are too large, or that the real one lacks, and can choose the wrong order."], "caution": "Some of these results are doubtful; see the notes after them.", "values": {"band_gap_eV": 0.0}, "structure": {"cell": {"a": 7.782, "c": 20.295}, "sites": [["Sc", "3a", 0, 0, 0], ["Ti", "3b", 0, 0, 0.5], ["Ti", "9d", 0.5, 0, 0.5], ["Te", "6c", 0, 0, 0.2478], ["Te", "18h", 0.1637, 0.8363, 0.5825]], "relaxed_in": "r²SCAN+rVV10", "starting_structure": "a calculated one from the Alexandria database"}, "ground_state": {"method": "r²SCAN+rVV10", "program": "dft", "energy_above_hull_meV_per_atom": 49, "band_gap_eV": 0.0, "band_gap_with_spin_orbit_eV": 0.0, "magnetic_order": "antiferromagnetic"}, "notes_on_the_results": {"notes": ["HSE06's state is the lower of two that were found with the d or f orbitals filled differently, by 28 meV per atom."]}, "run_times": {"this_property": ["HSE06 single point with band energies, 2 runs (26 atoms, 16 k-points, bands at 5 k-points, spin-polarised): 2.0 to 7.2 min each on 32 vCPUs.", "PBEsol+U single point, 5 runs (26 atoms, 4 k-points, spin-polarised): 15 to 77 s each on 4 vCPUs (Intel Xeon), summing to 2.3 min.", "PBEsol+U search for the lowest filling of the orbitals (26 atoms, 4 k-points, spin-polarised, light settings): 4.3 min on 16 vCPUs (AMD EPYC).", "PBEsol+U single point, 3 runs (26 atoms, 4 k-points, spin-polarised): 7.0 to 21 min each on 4 vCPUs (Intel Xeon), summing to 43 min.", "Together these used 9.1 vCPU-hours."]}}